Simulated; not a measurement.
{"material": "amorphous Y₀.₆Ho₀.₄O₁.₅ on 4H-SiC", "family": "amorphous insulators on GaN and silicon carbide", "design": {"channel": "4H-SiC", "host": "Y", "guest": "Ho", "share": 0.4, "nitrogen": 0}, "what": "one periodic stack of amorphous Y₀.₆Ho₀.₄O₁.₅ and 4H-SiC(0001), with two interfaces", "formula": "Ho15Y23C120H24O69Si120", "method": "Quenched from the melt with the learned potential PET-MAD, and partly relaxed in r²SCAN (our DFT code) with the channel's inner planes held. The barriers use this stack's line-up, HSE06 edges for the channel, and dielectric-dependent PBE0 edges for the vibrating glass. The channel is two mirrored halves, whose backs are capped with hydrogen and face each other across a gap.", "check_against_measurements": {"summary": "Barriers for holes were compared with 18 photoemission values from three groups, mostly of simple oxides on GaN. A change of insulator within one group's values was 0.63 eV off, against 1.03 eV for predicting no change, but among the metal oxides alone it was hardly better than predicting no change. Barriers for electrons failed the same check (1.6 eV off, no better than no change), and oxynitrides, the interface's own dipole and the other properties are unchecked.", "properties": {"barrier for holes": {"bar": "missed, with an error in a change of 0.63 eV, where 0.5 was allowed and predicting no change gives 1.03", "least_change_taken_as_resolved": "0.65 eV"}}, "failed": {"barrier for electrons": "an error in a change of 1.63 eV, against a bar of 0.50 and 1.60 for predicting no change"}}, "known_limit": "Against 12 measured cases on GaN and SiC, ten of this method's conduction edges were within about 0.8 eV, as often high as low. MgO's was about 3 eV too low, and that of an oxide of Al and Ti 1.5 eV too high. So a change in the barrier for electrons between insulators was no better than predicting none. Where our DFT code holds a lanthanide's 4f shell in the core, it uses pslibrary's PAW files with an added f projector. That projector was set by agreement with VASP, so a repeat in VASP isn't wholly independent.", "caveats": ["The learned potential treated Ho as Y. DFT has Ho with its 4f shell in the core, so the edges leave out any 4f levels.", "By our own rule, a cell is partly crystallised if its cations' strongest Bragg peak is over half a perfect crystal's. Glassy ones have 0.15 to 0.4 of it, and some lie between.", "The hybrid's gaps of these glasses can miss those of real films by about 2 eV either way. Silica's is 9.9 eV against a measured 8.9 (Afanas'ev and Stesmans, 2000), and MgO's barriers on GaN are 2.3 eV for holes and 0.1 for electrons, against a measured 1.2 and 2.8 (Supardan and colleagues, 2019)."], "quench_ps": 13.8, "partly_crystallised": false, "strongest_bragg_peak_of_the_cations": 0.4, "barriers_ev": {"electrons": 0.493, "holes": 1.971}, "r2scan_gap_at_one_k_point_ev": 0.974, "largest_force_left_ev_angstrom": 0.069, "structure_from_learned_potential": {"lattice_angstrom": [[9.228, 5.328, 0.0], [-9.228, 5.328, 0.0], [0.0, 0.0, 45.457]], "sites_fractional": [["Si", 0.0021, 0.5077, 0.6033], ["Si", 0.1665, 0.8415, 0.6043], ["Si", 0.9992, 0.001, 0.603], ["Si", 0.166, 0.3336, 0.6039], ["Si", 0.3296, 0.6681, 0.6037], ["Si", 0.3405, 0.1737, 0.6032], ["Si", 0.5, 0.5127, 0.6025], ["Si", 0.6733, 0.8406, 0.6025], ["Si", 0.5032, 0.0019, 0.6057], ["Si", 0.6681, 0.3381, 0.6037], ["Si", 0.8263, 0.6614, 0.601], ["Si", 0.8356, 0.1827, 0.603], ["C", 0.1677, 0.675, 0.5898], ["C", 0.3365, 0.004, 0.5905], ["C", 0.1682, 0.1668, 0.59], ["C", 0.3296, 0.5023, 0.5892], ["C", 0.5011, 0.8347, 0.5905], ["C", 0.5027, 0.3427, 0.5898], ["C", 0.6671, 0.6732, 0.5877], ["C", 0.8373, 0.0106, 0.5898], ["C", 0.6642, 0.1695, 0.5895], ["C", 0.8338, 0.4997, 0.5882], ["C", 0.9973, 0.8339, 0.5896], ["C", 0.0043, 0.3414, 0.5891], ["Si", 0.1669, 0.6683, 0.5479], ["Si", 0.3342, 0.0005, 0.5482], ["Si", 0.1668, 0.1665, 0.5479], ["Si", 0.3323, 0.5003, 0.5477], ["Si", 0.4999, 0.8335, 0.5482], ["Si", 0.5006, 0.335, 0.5479], ["Si", 0.6663, 0.6677, 0.5469], ["Si", 0.8341, 0.0021, 0.5477], ["Si", 0.6658, 0.1668, 0.5479], ["Si", 0.8333, 0.4992, 0.5472], ["Si", 0.9999, 0.8334, 0.5477], ["Si", 0.0009, 0.3349, 0.5477], ["C", 0.1667, 0.5, 0.5337], ["C", 0.3333, 0.8333, 0.5337], ["C", 0.1667, 1.0, 0.5337], ["C", 0.3333, 0.3333, 0.5337], ["C", 0.5, 0.6667, 0.5337], ["C", 0.5, 0.1667, 0.5337], ["C", 0.6667, 0.5, 0.5337], ["C", 0.8333, 0.8333, 0.5337], ["C", 0.6667, 1.0, 0.5337], ["C", 0.8333, 0.3333, 0.5337], ["C", 0.0, 0.6667, 0.5337], ["C", 0.0, 0.1667, 0.5337], ["Si", 0.1667, 0.5, 0.4921], ["Si", 0.3333, 0.8333, 0.4921], ["Si", 0.1667, 1.0, 0.4921], ["Si", 0.3333, 0.3333, 0.4921], ["Si", 0.5, 0.6667, 0.4921], ["Si", 0.5, 0.1667, 0.4921], ["Si", 0.6667, 0.5, 0.4921], ["Si", 0.8333, 0.8333, 0.4921], ["Si", 0.6667, 1.0, 0.4921], ["Si", 0.8333, 0.3333, 0.4921], ["Si", 0.0, 0.6667, 0.4921], ["Si", 0.0, 0.1667, 0.4921], ["C", 0.1667, 0.6667, 0.4782], ["C", 0.3333, 0.0, 0.4782], ["C", 0.1667, 0.1667, 0.4782], ["C", 0.3333, 0.5, 0.4782], ["C", 0.5, 0.8333, 0.4782], ["C", 0.5, 0.3333, 0.4782], ["C", 0.6667, 0.6667, 0.4782], ["C", 0.8333, 0.0, 0.4782], ["C", 0.6667, 0.1667, 0.4782], ["C", 0.8333, 0.5, 0.4782], ["C", 0.0, 0.8333, 0.4782], ["C", 0.0, 0.3333, 0.4782], ["Si", 0.1667, 0.6667, 0.4367], ["Si", 0.3333, 0.0, 0.4367], ["Si", 0.1667, 0.1667, 0.4367], ["Si", 0.3333, 0.5, 0.4367], ["Si", 0.5, 0.8333, 0.4367], ["Si", 0.5, 0.3333, 0.4367], ["Si", 0.6667, 0.6667, 0.4367], ["Si", 0.8333, 0.0, 0.4367], ["Si", 0.6667, 0.1667, 0.4367], ["Si", 0.8333, 0.5, 0.4367], ["Si", 0.0, 0.8333, 0.4367], ["Si", 0.0, 0.3333, 0.4367], ["C", 1.0, 0.5, 0.423], ["C", 0.1667, 0.8333, 0.423], ["C", 0.0, 0.0, 0.423], ["C", 0.1667, 0.3333, 0.423], ["C", 0.3333, 0.6667, 0.423], ["C", 0.3333, 0.1667, 0.423], ["C", 0.5, 0.5, 0.423], ["C", 0.6667, 0.8333, 0.423], ["C", 0.5, 1.0, 0.423], ["C", 0.6667, 0.3333, 0.423], ["C", 0.8333, 0.6667, 0.423], ["C", 0.8333, 0.1667, 0.423], ["Si", 1.0, 0.5, 0.3813], ["Si", 0.1667, 0.8333, 0.3813], ["Si", 0.0, 0.0, 0.3813], ["Si", 0.1667, 0.3333, 0.3813], ["Si", 0.3333, 0.6667, 0.3813], ["Si", 0.3333, 0.1667, 0.3813], ["Si", 0.5, 0.5, 0.3813], ["Si", 0.6667, 0.8333, 0.3813], ["Si", 0.5, 1.0, 0.3813], ["Si", 0.6667, 0.3333, 0.3813], ["Si", 0.8333, 0.6667, 0.3813], ["Si", 0.8333, 0.1667, 0.3813], ["C", 0.1667, 0.6667, 0.3674], ["C", 0.3333, 0.0, 0.3674], ["C", 0.1667, 0.1667, 0.3674], ["C", 0.3333, 0.5, 0.3674], ["C", 0.5, 0.8333, 0.3674], ["C", 0.5, 0.3333, 0.3674], ["C", 0.6667, 0.6667, 0.3674], ["C", 0.8333, 0.0, 0.3674], ["C", 0.6667, 0.1667, 0.3674], ["C", 0.8333, 0.5, 0.3674], ["C", 0.0, 0.8333, 0.3674], ["C", 0.0, 0.3333, 0.3674], ["H", 0.1667, 0.6667, 0.3439], ["H", 0.3333, 0.0, 0.3439], ["H", 0.1667, 0.1667, 0.3439], ["H", 0.3333, 0.5, 0.3439], ["H", 0.5, 0.8333, 0.3439], ["H", 0.5, 0.3333, 0.3439], ["H", 0.6667, 0.6667, 0.3439], ["H", 0.8333, 0.0, 0.3439], ["H", 0.6667, 0.1667, 0.3439], ["H", 0.8333, 0.5, 0.3439], ["H", 0.0, 0.8333, 0.3439], ["H", 0.0, 0.3333, 0.3439], ["Si", 0.003, 0.5062, 0.0005], ["Si", 0.1771, 0.8366, 0.9969], ["Si", 0.004, 0.0029, 0.9986], ["Si", 0.1732, 0.3378, 0.0009], ["Si", 0.3364, 0.6686, 0.0005], ["Si", 0.3371, 0.1672, 0.0009], ["Si", 0.5036, 0.5025, 0.0036], ["Si", 0.6651, 0.8329, 0.9982], ["Si", 0.5046, 0.0083, 0.0003], ["Si", 0.6738, 0.341, 0.0005], ["Si", 0.8362, 0.6722, 0.0001], ["Si", 0.8388, 0.1726, 0.9959], ["C", 0.1707, 0.6699, 0.014], ["C", 0.336, 0.0019, 0.0145], ["C", 0.1694, 0.1688, 0.0139], ["C", 0.3368, 0.5034, 0.0152], ["C", 0.5026, 0.8375, 0.0134], ["C", 0.5037, 0.335, 0.0146], ["C", 0.6699, 0.6712, 0.0146], ["C", 0.8345, 0.002, 0.0117], ["C", 0.6739, 0.1732, 0.0133], ["C", 0.837, 0.5062, 0.0146], ["C", 0.0069, 0.8371, 0.0124], ["C", 0.0036, 0.3368, 0.013], ["Si", 0.1674, 0.6677, 0.0551], ["Si", 0.3331, 0.9996, 0.0553], ["Si", 0.1665, 0.1664, 0.0553], ["Si", 0.3338, 0.5006, 0.0561], ["Si", 0.5007, 0.8343, 0.055], ["Si", 0.5006, 0.3334, 0.0559], ["Si", 0.6672, 0.6677, 0.0557], ["Si", 0.8332, 0.0005, 0.0541], ["Si", 0.6686, 0.1678, 0.0548], ["Si", 0.834, 0.5011, 0.0556], ["Si", 0.0018, 0.8342, 0.0545], ["Si", 1.0, 0.3333, 0.0547], ["C", 0.1667, 0.5, 0.0691], ["C", 0.3333, 0.8333, 0.0691], ["C", 0.1667, 1.0, 0.0691], ["C", 0.3333, 0.3333, 0.0691], ["C", 0.5, 0.6667, 0.0691], ["C", 0.5, 0.1667, 0.0691], ["C", 0.6667, 0.5, 0.0691], ["C", 0.8333, 0.8333, 0.0691], ["C", 0.6667, 1.0, 0.0691], ["C", 0.8333, 0.3333, 0.0691], ["C", 0.0, 0.6667, 0.0691], ["C", 0.0, 0.1667, 0.0691], ["Si", 0.1667, 0.5, 0.1108], ["Si", 0.3333, 0.8333, 0.1108], ["Si", 0.1667, 1.0, 0.1108], ["Si", 0.3333, 0.3333, 0.1108], ["Si", 0.5, 0.6667, 0.1108], ["Si", 0.5, 0.1667, 0.1108], ["Si", 0.6667, 0.5, 0.1108], ["Si", 0.8333, 0.8333, 0.1108], ["Si", 0.6667, 1.0, 0.1108], ["Si", 0.8333, 0.3333, 0.1108], ["Si", 0.0, 0.6667, 0.1108], ["Si", 0.0, 0.1667, 0.1108], ["C", 0.1667, 0.6667, 0.1247], ["C", 0.3333, 0.0, 0.1247], ["C", 0.1667, 0.1667, 0.1247], ["C", 0.3333, 0.5, 0.1247], ["C", 0.5, 0.8333, 0.1247], ["C", 0.5, 0.3333, 0.1247], ["C", 0.6667, 0.6667, 0.1247], ["C", 0.8333, 0.0, 0.1247], ["C", 0.6667, 0.1667, 0.1247], ["C", 0.8333, 0.5, 0.1247], ["C", 0.0, 0.8333, 0.1247], ["C", 0.0, 0.3333, 0.1247], ["Si", 0.1667, 0.6667, 0.1662], ["Si", 0.3333, 0.0, 0.1662], ["Si", 0.1667, 0.1667, 0.1662], ["Si", 0.3333, 0.5, 0.1662], ["Si", 0.5, 0.8333, 0.1662], ["Si", 0.5, 0.3333, 0.1662], ["Si", 0.6667, 0.6667, 0.1662], ["Si", 0.8333, 0.0, 0.1662], ["Si", 0.6667, 0.1667, 0.1662], ["Si", 0.8333, 0.5, 0.1662], ["Si", 0.0, 0.8333, 0.1662], ["Si", 0.0, 0.3333, 0.1662], ["C", 1.0, 0.5, 0.1799], ["C", 0.1667, 0.8333, 0.1799], ["C", 0.0, 0.0, 0.1799], ["C", 0.1667, 0.3333, 0.1799], ["C", 0.3333, 0.6667, 0.1799], ["C", 0.3333, 0.1667, 0.1799], ["C", 0.5, 0.5, 0.1799], ["C", 0.6667, 0.8333, 0.1799], ["C", 0.5, 1.0, 0.1799], ["C", 0.6667, 0.3333, 0.1799], ["C", 0.8333, 0.6667, 0.1799], ["C", 0.8333, 0.1667, 0.1799], ["Si", 1.0, 0.5, 0.2216], ["Si", 0.1667, 0.8333, 0.2216], ["Si", 0.0, 0.0, 0.2216], ["Si", 0.1667, 0.3333, 0.2216], ["Si", 0.3333, 0.6667, 0.2216], ["Si", 0.3333, 0.1667, 0.2216], ["Si", 0.5, 0.5, 0.2216], ["Si", 0.6667, 0.8333, 0.2216], ["Si", 0.5, 1.0, 0.2216], ["Si", 0.6667, 0.3333, 0.2216], ["Si", 0.8333, 0.6667, 0.2216], ["Si", 0.8333, 0.1667, 0.2216], ["C", 0.1667, 0.6667, 0.2354], ["C", 0.3333, 0.0, 0.2354], ["C", 0.1667, 0.1667, 0.2354], ["C", 0.3333, 0.5, 0.2354], ["C", 0.5, 0.8333, 0.2354], ["C", 0.5, 0.3333, 0.2354], ["C", 0.6667, 0.6667, 0.2354], ["C", 0.8333, 0.0, 0.2354], ["C", 0.6667, 0.1667, 0.2354], ["C", 0.8333, 0.5, 0.2354], ["C", 0.0, 0.8333, 0.2354], ["C", 0.0, 0.3333, 0.2354], ["H", 0.1667, 0.6667, 0.259], ["H", 0.3333, 0.0, 0.259], ["H", 0.1667, 0.1667, 0.259], ["H", 0.3333, 0.5, 0.259], ["H", 0.5, 0.8333, 0.259], ["H", 0.5, 0.3333, 0.259], ["H", 0.6667, 0.6667, 0.259], ["H", 0.8333, 0.0, 0.259], ["H", 0.6667, 0.1667, 0.259], ["H", 0.8333, 0.5, 0.259], ["H", 0.0, 0.8333, 0.259], ["H", 0.0, 0.3333, 0.259], ["O", 0.6236, 0.3105, 0.6962], ["Y", 0.8364, 0.8481, 0.9312], ["Ho", 0.2925, 0.6503, 0.8647], ["O", 0.6786, 0.3583, 0.9648], ["Y", 0.514, 0.7838, 0.8047], ["O", 0.6959, 0.8514, 0.6388], ["O", 0.0743, 0.2677, 0.9078], ["O", 0.2325, 0.1315, 0.7859], ["O", 0.8309, 0.2156, 0.7604], ["Y", 0.1921, 0.1829, 0.9343], ["O", 0.1356, 0.9209, 0.7124], ["O", 0.9978, 0.5154, 0.965], ["O", 0.4988, 0.5372, 0.6381], ["O", 0.7372, 0.8087, 0.8119], ["Y", 0.7411, 0.7851, 0.8617], ["Y", 0.8279, 0.1805, 0.9095], ["O", 0.583, 0.0606, 0.9107], ["Y", 0.512, 0.3796, 0.6668], ["O", 0.953, 0.7366, 0.7869], ["O", 0.3267, 0.2382, 0.6971], ["O", 0.991, 0.9873, 0.6404], ["Ho", 0.826, 0.2177, 0.8104], ["O", 0.3263, 0.6141, 0.9107], ["Ho", 0.2178, 0.3764, 0.6837], ["Y", 0.3473, 0.8412, 0.7441], ["O", 0.6683, 0.3416, 0.6397], ["O", 0.6504, 0.8087, 0.9625], ["O", 0.4529, 0.16, 0.8484], ["O", 0.4507, 0.5426, 0.6952], ["Ho", 0.1681, 0.1298, 0.7382], ["O", 0.2348, 0.3784, 0.7484], ["Y", 0.1176, 0.8587, 0.8777], ["O", 0.1611, 0.8563, 0.6411], ["O", 0.7901, 0.2209, 0.8611], ["O", 0.6016, 0.3206, 0.7883], ["Y", 0.1267, 0.4653, 0.9341], ["Ho", 0.9752, 0.9537, 0.8], ["O", 0.8405, 0.2132, 0.6385], ["O", 0.6025, 0.0332, 0.8133], ["O", 0.6466, 0.6813, 0.9057], ["O", 0.8993, 0.4494, 0.8136], ["Ho", 0.944, 0.684, 0.737], ["Ho", 0.4915, 0.3648, 0.8703], ["O", 0.846, 0.9901, 0.8932], ["Ho", 0.1636, 0.692, 0.6705], ["O", 0.3245, 0.8567, 0.8864], ["Ho", 0.8631, 0.7781, 0.6687], ["Y", 0.076, 0.1552, 0.8655], ["O", 0.3226, 0.8655, 0.7926], ["O", 0.5327, 0.7972, 0.7534], ["O", 0.9426, 0.0005, 0.7543], ["Y", 0.4815, 0.5743, 0.9361], ["Y", 0.2619, 0.3719, 0.804], ["O", 0.9324, 0.7346, 0.9053], ["Y", 0.4962, 0.5702, 0.7432], ["Ho", 0.8447, 0.5325, 0.932], ["O", 0.1945, 0.3508, 0.9654], ["Y", 0.3846, 0.8473, 0.9331], ["O", 0.0882, 0.6604, 0.8532], ["Ho", 0.7527, 0.9954, 0.7369], ["Ho", 0.6681, 0.2999, 0.7443], ["O", 0.9587, 0.4476, 0.905], ["Y", 0.5232, 0.0729, 0.6868], ["Y", 0.1817, 0.0528, 0.6704], ["O", 0.8248, 0.6764, 0.9647], ["O", 0.2689, 0.586, 0.816], ["O", 0.5058, 0.0226, 0.9651], ["O", 0.697, 0.5473, 0.8487], ["O", 0.0057, 0.5219, 0.639], ["O", 0.3185, 0.6642, 0.6402], ["O", 0.7361, 0.8543, 0.6962], ["O", 0.1627, 0.3177, 0.6395], ["O", 0.0106, 0.0079, 0.9627], ["Y", 0.1069, 0.6614, 0.8037], ["O", 0.848, 0.1841, 0.9604], ["O", 0.3569, 0.1829, 0.6397], ["Y", 0.5109, 0.7352, 0.6687], ["O", 0.8726, 0.4558, 0.7279], ["O", 0.4883, 0.5441, 0.7917], ["O", 0.338, 0.6572, 0.9648], ["O", 0.9945, 0.9247, 0.848], ["Y", 0.0377, 0.4126, 0.7413], ["Y", 0.8581, 0.4631, 0.862], ["O", 0.9416, 0.6491, 0.6876], ["O", 0.5249, 0.7961, 0.8541], ["O", 0.7003, 0.572, 0.7476], ["O", 0.0873, 0.4702, 0.6945], ["O", 0.6757, 0.3733, 0.9006], ["O", 0.5099, 0.996, 0.6416], ["O", 0.3829, 0.8222, 0.6951], ["O", 0.7422, 0.1306, 0.6986], ["O", 0.4193, 0.356, 0.9185], ["O", 0.2943, 0.3507, 0.8508], ["Ho", 0.8474, 0.4001, 0.6755], ["O", 0.7958, 0.6338, 0.6359], ["Y", 0.4269, 0.1076, 0.8007], ["Y", 0.8544, 0.066, 0.6666], ["Y", 0.5254, 0.213, 0.9334], ["O", 0.0178, 0.1887, 0.8177], ["O", 0.0452, 0.1466, 0.6956], ["O", 0.2035, 0.8359, 0.9619], ["O", 0.3454, 0.1694, 0.9655], ["Ho", 0.709, 0.5637, 0.7985], ["Ho", 0.5477, 0.0273, 0.8625], ["O", 0.1286, 0.6423, 0.7535], ["O", 0.4881, 0.0704, 0.7385], ["O", 0.1924, 0.0772, 0.8945]]}, "structure_after_r2scan": {"lattice_angstrom": [[9.228, 5.328, 0.0], [-9.228, 5.328, 0.0], [0.0, 0.0, 45.457]], "sites_fractional": [["Si", 0.9977, 0.5012, 0.6027], ["Si", 0.1642, 0.8346, 0.6033], ["Si", 0.9942, 0.9963, 0.603], ["Si", 0.165, 0.3298, 0.6038], ["Si", 0.3282, 0.664, 0.6033], ["Si", 0.3396, 0.1715, 0.6015], ["Si", 0.4998, 0.5071, 0.6027], ["Si", 0.6663, 0.8364, 0.6028], ["Si", 0.4984, 0.9996, 0.6053], ["Si", 0.6672, 0.3384, 0.6034], ["Si", 0.8286, 0.6642, 0.6018], ["Si", 0.8324, 0.1758, 0.6037], ["C", 0.165, 0.6687, 0.5895], ["C", 0.3332, 0.0003, 0.5897], ["C", 0.1653, 0.1631, 0.5899], ["C", 0.3295, 0.4988, 0.5894], ["C", 0.4972, 0.8327, 0.5901], ["C", 0.5021, 0.3399, 0.5889], ["C", 0.6657, 0.6706, 0.5883], ["C", 0.8328, 0.0056, 0.5901], ["C", 0.6634, 0.1681, 0.5901], ["C", 0.8325, 0.5002, 0.5883], ["C", 0.9976, 0.8331, 0.5892], ["C", 0.001, 0.3355, 0.5895], ["Si", 0.1664, 0.6671, 0.5477], ["Si", 0.3334, 0.9996, 0.5479], ["Si", 0.1661, 0.1656, 0.5478], ["Si", 0.3324, 0.4996, 0.5478], ["Si", 0.4993, 0.8331, 0.5481], ["Si", 0.5008, 0.3349, 0.5475], ["Si", 0.6661, 0.6672, 0.5473], ["Si", 0.8334, 0.0013, 0.5479], ["Si", 0.6658, 0.1667, 0.5482], ["Si", 0.833, 0.4995, 0.5474], ["Si", 0.9998, 0.8334, 0.5476], ["Si", 0.0002, 0.3337, 0.5478], ["C", 0.1667, 0.5, 0.5337], ["C", 0.3333, 0.8333, 0.5337], ["C", 0.1667, 1.0, 0.5337], ["C", 0.3333, 0.3333, 0.5337], ["C", 0.5, 0.6667, 0.5337], ["C", 0.5, 0.1667, 0.5337], ["C", 0.6667, 0.5, 0.5337], ["C", 0.8333, 0.8333, 0.5337], ["C", 0.6667, 1.0, 0.5337], ["C", 0.8333, 0.3333, 0.5337], ["C", 0.0, 0.6667, 0.5337], ["C", 0.0, 0.1667, 0.5337], ["Si", 0.1667, 0.5, 0.4921], ["Si", 0.3333, 0.8333, 0.4921], ["Si", 0.1667, 1.0, 0.4921], ["Si", 0.3333, 0.3333, 0.4921], ["Si", 0.5, 0.6667, 0.4921], ["Si", 0.5, 0.1667, 0.4921], ["Si", 0.6667, 0.5, 0.4921], ["Si", 0.8333, 0.8333, 0.4921], ["Si", 0.6667, 1.0, 0.4921], ["Si", 0.8333, 0.3333, 0.4921], ["Si", 0.0, 0.6667, 0.4921], ["Si", 0.0, 0.1667, 0.4921], ["C", 0.1667, 0.6667, 0.4782], ["C", 0.3333, 0.0, 0.4782], ["C", 0.1667, 0.1667, 0.4782], ["C", 0.3333, 0.5, 0.4782], ["C", 0.5, 0.8333, 0.4782], ["C", 0.5, 0.3333, 0.4782], ["C", 0.6667, 0.6667, 0.4782], ["C", 0.8333, 0.0, 0.4782], ["C", 0.6667, 0.1667, 0.4782], ["C", 0.8333, 0.5, 0.4782], ["C", 0.0, 0.8333, 0.4782], ["C", 0.0, 0.3333, 0.4782], ["Si", 0.1667, 0.6667, 0.4367], ["Si", 0.3333, 0.0, 0.4367], ["Si", 0.1667, 0.1667, 0.4367], ["Si", 0.3333, 0.5, 0.4367], ["Si", 0.5, 0.8333, 0.4367], ["Si", 0.5, 0.3333, 0.4367], ["Si", 0.6667, 0.6667, 0.4367], ["Si", 0.8333, 0.0, 0.4367], ["Si", 0.6667, 0.1667, 0.4367], ["Si", 0.8333, 0.5, 0.4367], ["Si", 0.0, 0.8333, 0.4367], ["Si", 0.0, 0.3333, 0.4367], ["C", 1.0, 0.5, 0.423], ["C", 0.1667, 0.8333, 0.423], ["C", 0.0, 0.0, 0.423], ["C", 0.1667, 0.3333, 0.423], ["C", 0.3333, 0.6667, 0.423], ["C", 0.3333, 0.1667, 0.423], ["C", 0.5, 0.5, 0.423], ["C", 0.6667, 0.8333, 0.423], ["C", 0.5, 1.0, 0.423], ["C", 0.6667, 0.3333, 0.423], ["C", 0.8333, 0.6667, 0.423], ["C", 0.8333, 0.1667, 0.423], ["Si", 1.0, 0.5, 0.3813], ["Si", 0.1667, 0.8333, 0.3813], ["Si", 0.0, 0.0, 0.3813], ["Si", 0.1667, 0.3333, 0.3813], ["Si", 0.3333, 0.6667, 0.3813], ["Si", 0.3333, 0.1667, 0.3813], ["Si", 0.5, 0.5, 0.3813], ["Si", 0.6667, 0.8333, 0.3813], ["Si", 0.5, 1.0, 0.3813], ["Si", 0.6667, 0.3333, 0.3813], ["Si", 0.8333, 0.6667, 0.3813], ["Si", 0.8333, 0.1667, 0.3813], ["C", 0.1667, 0.6667, 0.3674], ["C", 0.3333, 0.0, 0.3674], ["C", 0.1667, 0.1667, 0.3674], ["C", 0.3333, 0.5, 0.3674], ["C", 0.5, 0.8333, 0.3674], ["C", 0.5, 0.3333, 0.3674], ["C", 0.6667, 0.6667, 0.3674], ["C", 0.8333, 0.0, 0.3674], ["C", 0.6667, 0.1667, 0.3674], ["C", 0.8333, 0.5, 0.3674], ["C", 0.0, 0.8333, 0.3674], ["C", 0.0, 0.3333, 0.3674], ["H", 0.1667, 0.6667, 0.3439], ["H", 0.3333, 0.0, 0.3439], ["H", 0.1667, 0.1667, 0.3439], ["H", 0.3333, 0.5, 0.3439], ["H", 0.5, 0.8333, 0.3439], ["H", 0.5, 0.3333, 0.3439], ["H", 0.6667, 0.6667, 0.3439], ["H", 0.8333, 0.0, 0.3439], ["H", 0.6667, 0.1667, 0.3439], ["H", 0.8333, 0.5, 0.3439], ["H", 0.0, 0.8333, 0.3439], ["H", 0.0, 0.3333, 0.3439], ["Si", 0.0002, 0.5017, 0.9995], ["Si", 0.1733, 0.8316, 0.9968], ["Si", 0.9972, 0.9945, 0.9983], ["Si", 0.172, 0.3298, 0.0001], ["Si", 0.3343, 0.6644, 0.0002], ["Si", 0.3312, 0.1596, 0.0008], ["Si", 0.5025, 0.4985, 0.0098], ["Si", 0.6623, 0.8298, 0.9979], ["Si", 0.5007, 0.0008, 0.0], ["Si", 0.6699, 0.3343, 0.0001], ["Si", 0.8343, 0.6643, 0.9994], ["Si", 0.8367, 0.1687, 0.9955], ["C", 0.1681, 0.6651, 0.0133], ["C", 0.3336, 0.9971, 0.0143], ["C", 0.1648, 0.1616, 0.0136], ["C", 0.3347, 0.4982, 0.0148], ["C", 0.4999, 0.8322, 0.0134], ["C", 0.5, 0.3297, 0.0143], ["C", 0.669, 0.6674, 0.0142], ["C", 0.8314, 0.9984, 0.0115], ["C", 0.6705, 0.1677, 0.0127], ["C", 0.8338, 0.4995, 0.0141], ["C", 0.0028, 0.8309, 0.0121], ["C", 0.0037, 0.3334, 0.012], ["Si", 0.1669, 0.6673, 0.0548], ["Si", 0.3322, 0.9983, 0.0552], ["Si", 0.165, 0.1645, 0.0551], ["Si", 0.3326, 0.4999, 0.0567], ["Si", 0.5001, 0.8339, 0.0549], ["Si", 0.4999, 0.3318, 0.0566], ["Si", 0.668, 0.668, 0.0563], ["Si", 0.8325, 0.0003, 0.0539], ["Si", 0.6684, 0.1669, 0.0545], ["Si", 0.8341, 0.5, 0.0553], ["Si", 0.0015, 0.8329, 0.0543], ["Si", 1.0, 0.3325, 0.0543], ["C", 0.1667, 0.5, 0.0691], ["C", 0.3333, 0.8333, 0.0691], ["C", 0.1667, 1.0, 0.0691], ["C", 0.3333, 0.3333, 0.0691], ["C", 0.5, 0.6667, 0.0691], ["C", 0.5, 0.1667, 0.0691], ["C", 0.6667, 0.5, 0.0691], ["C", 0.8333, 0.8333, 0.0691], ["C", 0.6667, 1.0, 0.0691], ["C", 0.8333, 0.3333, 0.0691], ["C", 0.0, 0.6667, 0.0691], ["C", 0.0, 0.1667, 0.0691], ["Si", 0.1667, 0.5, 0.1108], ["Si", 0.3333, 0.8333, 0.1108], ["Si", 0.1667, 1.0, 0.1108], ["Si", 0.3333, 0.3333, 0.1108], ["Si", 0.5, 0.6667, 0.1108], ["Si", 0.5, 0.1667, 0.1108], ["Si", 0.6667, 0.5, 0.1108], ["Si", 0.8333, 0.8333, 0.1108], ["Si", 0.6667, 1.0, 0.1108], ["Si", 0.8333, 0.3333, 0.1108], ["Si", 0.0, 0.6667, 0.1108], ["Si", 0.0, 0.1667, 0.1108], ["C", 0.1667, 0.6667, 0.1247], ["C", 0.3333, 0.0, 0.1247], ["C", 0.1667, 0.1667, 0.1247], ["C", 0.3333, 0.5, 0.1247], ["C", 0.5, 0.8333, 0.1247], ["C", 0.5, 0.3333, 0.1247], ["C", 0.6667, 0.6667, 0.1247], ["C", 0.8333, 0.0, 0.1247], ["C", 0.6667, 0.1667, 0.1247], ["C", 0.8333, 0.5, 0.1247], ["C", 0.0, 0.8333, 0.1247], ["C", 0.0, 0.3333, 0.1247], ["Si", 0.1667, 0.6667, 0.1662], ["Si", 0.3333, 0.0, 0.1662], ["Si", 0.1667, 0.1667, 0.1662], ["Si", 0.3333, 0.5, 0.1662], ["Si", 0.5, 0.8333, 0.1662], ["Si", 0.5, 0.3333, 0.1662], ["Si", 0.6667, 0.6667, 0.1662], ["Si", 0.8333, 0.0, 0.1662], ["Si", 0.6667, 0.1667, 0.1662], ["Si", 0.8333, 0.5, 0.1662], ["Si", 0.0, 0.8333, 0.1662], ["Si", 0.0, 0.3333, 0.1662], ["C", 1.0, 0.5, 0.1799], ["C", 0.1667, 0.8333, 0.1799], ["C", 0.0, 0.0, 0.1799], ["C", 0.1667, 0.3333, 0.1799], ["C", 0.3333, 0.6667, 0.1799], ["C", 0.3333, 0.1667, 0.1799], ["C", 0.5, 0.5, 0.1799], ["C", 0.6667, 0.8333, 0.1799], ["C", 0.5, 1.0, 0.1799], ["C", 0.6667, 0.3333, 0.1799], ["C", 0.8333, 0.6667, 0.1799], ["C", 0.8333, 0.1667, 0.1799], ["Si", 1.0, 0.5, 0.2216], ["Si", 0.1667, 0.8333, 0.2216], ["Si", 0.0, 0.0, 0.2216], ["Si", 0.1667, 0.3333, 0.2216], ["Si", 0.3333, 0.6667, 0.2216], ["Si", 0.3333, 0.1667, 0.2216], ["Si", 0.5, 0.5, 0.2216], ["Si", 0.6667, 0.8333, 0.2216], ["Si", 0.5, 1.0, 0.2216], ["Si", 0.6667, 0.3333, 0.2216], ["Si", 0.8333, 0.6667, 0.2216], ["Si", 0.8333, 0.1667, 0.2216], ["C", 0.1667, 0.6667, 0.2354], ["C", 0.3333, 0.0, 0.2354], ["C", 0.1667, 0.1667, 0.2354], ["C", 0.3333, 0.5, 0.2354], ["C", 0.5, 0.8333, 0.2354], ["C", 0.5, 0.3333, 0.2354], ["C", 0.6667, 0.6667, 0.2354], ["C", 0.8333, 0.0, 0.2354], ["C", 0.6667, 0.1667, 0.2354], ["C", 0.8333, 0.5, 0.2354], ["C", 0.0, 0.8333, 0.2354], ["C", 0.0, 0.3333, 0.2354], ["H", 0.1667, 0.6667, 0.259], ["H", 0.3333, 0.0, 0.259], ["H", 0.1667, 0.1667, 0.259], ["H", 0.3333, 0.5, 0.259], ["H", 0.5, 0.8333, 0.259], ["H", 0.5, 0.3333, 0.259], ["H", 0.6667, 0.6667, 0.259], ["H", 0.8333, 0.0, 0.259], ["H", 0.6667, 0.1667, 0.259], ["H", 0.8333, 0.5, 0.259], ["H", 0.0, 0.8333, 0.259], ["H", 0.0, 0.3333, 0.259], ["O", 0.5958, 0.2576, 0.6953], ["Y", 0.8182, 0.8198, 0.931], ["Ho", 0.2609, 0.6023, 0.8654], ["O", 0.6631, 0.3443, 0.9642], ["Y", 0.4861, 0.7207, 0.806], ["O", 0.6738, 0.8461, 0.639], ["O", 0.0444, 0.2221, 0.9074], ["O", 0.1949, 0.0661, 0.7837], ["O", 0.7924, 0.1538, 0.7605], ["Y", 0.1744, 0.15, 0.9334], ["O", 0.0862, 0.8989, 0.7023], ["O", 0.9898, 0.5074, 0.9638], ["O", 0.5003, 0.5217, 0.6387], ["O", 0.7095, 0.7505, 0.8122], ["Y", 0.7175, 0.7317, 0.8623], ["Y", 0.7995, 0.1419, 0.9081], ["O", 0.5552, 0.0217, 0.9097], ["Y", 0.5005, 0.356, 0.6686], ["O", 0.9197, 0.6754, 0.7861], ["O", 0.2944, 0.2019, 0.696], ["O", 0.9813, 0.9815, 0.6407], ["Ho", 0.7905, 0.1641, 0.8101], ["O", 0.29, 0.5578, 0.9104], ["Ho", 0.1993, 0.348, 0.684], ["Y", 0.3214, 0.7738, 0.7451], ["O", 0.6704, 0.35, 0.6394], ["O", 0.6482, 0.8021, 0.9625], ["O", 0.4183, 0.0959, 0.8475], ["O", 0.4309, 0.5029, 0.6962], ["Ho", 0.1327, 0.0812, 0.7356], ["O", 0.2144, 0.3297, 0.75], ["Y", 0.0936, 0.8142, 0.8766], ["O", 0.1591, 0.838, 0.6403], ["O", 0.7592, 0.1742, 0.8604], ["O", 0.5712, 0.2565, 0.7882], ["Y", 0.0894, 0.4163, 0.9349], ["Ho", 0.9456, 0.8945, 0.7987], ["O", 0.8337, 0.1945, 0.6401], ["O", 0.5737, 0.9734, 0.8134], ["O", 0.6227, 0.6463, 0.9076], ["O", 0.8597, 0.3968, 0.8132], ["Ho", 0.9027, 0.598, 0.7383], ["Ho", 0.457, 0.3003, 0.8686], ["O", 0.8137, 0.9479, 0.8912], ["Ho", 0.1494, 0.6599, 0.6692], ["O", 0.2989, 0.8082, 0.886], ["Ho", 0.8789, 0.7651, 0.6754], ["Y", 0.039, 0.101, 0.8649], ["O", 0.2918, 0.8008, 0.7925], ["O", 0.5058, 0.7354, 0.7539], ["O", 0.9129, 0.9426, 0.7534], ["Y", 0.4473, 0.5303, 0.9345], ["Y", 0.2282, 0.3139, 0.8038], ["O", 0.8986, 0.6932, 0.9021], ["Y", 0.4642, 0.5039, 0.7446], ["Ho", 0.8249, 0.5037, 0.9312], ["O", 0.2031, 0.339, 0.9644], ["Y", 0.3663, 0.8213, 0.9336], ["O", 0.0597, 0.6123, 0.8525], ["Ho", 0.7215, 0.9349, 0.7379], ["Ho", 0.6346, 0.2342, 0.744], ["O", 0.9328, 0.4092, 0.9045], ["Y", 0.4852, 0.0213, 0.6878], ["Y", 0.1801, 0.035, 0.6634], ["O", 0.8168, 0.6575, 0.9638], ["O", 0.2374, 0.5258, 0.8174], ["O", 0.4983, 0.0045, 0.9645], ["O", 0.6592, 0.4866, 0.8485], ["O", 0.9947, 0.5029, 0.6385], ["O", 0.3167, 0.655, 0.6397], ["O", 0.7224, 0.8119, 0.6967], ["O", 0.1631, 0.3087, 0.6394], ["O", 0.9944, 0.99, 0.9622], ["Y", 0.076, 0.6003, 0.8034], ["O", 0.8489, 0.1847, 0.9596], ["O", 0.3602, 0.1825, 0.6376], ["Y", 0.5019, 0.6986, 0.6693], ["O", 0.8399, 0.3832, 0.7256], ["O", 0.461, 0.4836, 0.7927], ["O", 0.3358, 0.6449, 0.9646], ["O", 0.968, 0.875, 0.847], ["Y", 0.0041, 0.3359, 0.7379], ["Y", 0.8278, 0.4161, 0.8618], ["O", 0.9197, 0.6015, 0.6898], ["O", 0.4927, 0.7396, 0.8546], ["O", 0.6654, 0.4919, 0.748], ["O", 0.0773, 0.4498, 0.6936], ["O", 0.6561, 0.3335, 0.9005], ["O", 0.4944, 0.9944, 0.6412], ["O", 0.3576, 0.7767, 0.6957], ["O", 0.6889, 0.0533, 0.7007], ["O", 0.3968, 0.3163, 0.9155], ["O", 0.2616, 0.2816, 0.8497], ["Ho", 0.8305, 0.3696, 0.6737], ["O", 0.8175, 0.6574, 0.6369], ["Y", 0.3905, 0.0434, 0.7987], ["Y", 0.8291, 0.0351, 0.6685], ["Y", 0.5109, 0.1844, 0.934], ["O", 0.9818, 0.1341, 0.8168], ["O", 0.0058, 0.1538, 0.7036], ["O", 0.1965, 0.8299, 0.9614], ["O", 0.3384, 0.1605, 0.9654], ["Ho", 0.6795, 0.4976, 0.7991], ["Ho", 0.5195, 0.9719, 0.862], ["O", 0.0936, 0.5745, 0.7533], ["O", 0.4382, 0.0101, 0.7407], ["O", 0.155, 0.0254, 0.8954]]}, "definitions": "The barrier for holes is the channel's valence edge less the insulator's, and that for electrons is the insulator's conduction edge less the channel's. By our own rule, the glass's valence edge passes over one filled level for every 20 anions, which in oxides usually puts it 0.2 to 0.7 eV under the highest, and with nitrogen can put it further. Its conduction edge passes over up to as many empty levels that are spread over fewer than ten atoms.", "run_times": ["r²SCAN and HSE06 on the channel's crystal in our DFT code (8 atoms): 8 s on 16 vCPUs (Intel Xeon).", "melt, quench and vibrations of the glass with PET-MAD, 6 runs (100 atoms): 1,568 to 2,231 s each on 4 vCPUs (AMD EPYC).", "r²SCAN relaxation of the glass in our DFT code, 6 runs (100 atoms): 233 to 641 s each on 16 vCPUs (Intel Xeon).", "levels of the glass in our DFT code, once with HSE06 and twice with dielectric-dependent PBE0, 6 runs (100 atoms): 333 to 576 s each on 16 vCPUs (Intel Xeon).", "melt and quench of the insulator on the channel with PET-MAD, 10 runs (275 atoms): 631 to 1,515 s each on 16 vCPUs (AMD EPYC, Intel Xeon).", "r²SCAN relaxation of the stack in our DFT code, 10 runs (371 atoms): 283 to 717 s each on 16 vCPUs (Intel Xeon)."]}